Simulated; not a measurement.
{"formula": "C14H14AgN5O3", "space_group": "P2/c", "property": "electric field gradients and quadrupole couplings", "method": {"name": "r²SCAN+rVV10", "program": "dft", "known_error": "In our tests on 74 crystals, 83 quadrupole couplings of various elements lay typically 10% from the measured ones, and within 25% four times in five, though small ones can be far off."}, "notes": ["The gradients are for atoms at rest. Vzz is the tensor's principal value of largest size. A coupling is the size of eQVzz/h, for the isotope's tabulated quadrupole moment Q (Stone, IAEA, INDC(NDS)-0833, 2021). A site's number counts its element's sites in the structure's order.", "Our tests had no ²H, and no ¹⁴N in a molecule. Where water or a CH₃, NH₃ or NH₄ group turns, a measured coupling is an average, and can be far smaller.", "The remaining notes are on the crystal's structure and ground state.", "r²SCAN+rVV10 puts Cu's and Ag's filled d levels too high, so such a compound's gap is typically 0.6 to 1.1 eV too narrow, and can close."], "caution": "Some of these results are doubtful; see the notes after them.", "values": {"sites": {"Ag": {"Vzz_1e21_V_per_m2": -20.3, "asymmetry": 0.49}, "C1": {"Vzz_1e21_V_per_m2": 3.8, "asymmetry": 0.06}, "C2": {"Vzz_1e21_V_per_m2": 2.69, "asymmetry": 0.28}, "C3": {"Vzz_1e21_V_per_m2": 3.34, "asymmetry": 0.8}, "C4": {"Vzz_1e21_V_per_m2": 2.95, "asymmetry": 0.87}, "C5": {"Vzz_1e21_V_per_m2": 3.1, "asymmetry": 0.0}, "C6": {"Vzz_1e21_V_per_m2": -1.06, "asymmetry": 0.85}, "C7": {"Vzz_1e21_V_per_m2": 3.39, "asymmetry": 0.03}, "O1": {"Vzz_1e21_V_per_m2": 21.1, "asymmetry": 0.95, "isotope": "17O", "quadrupole_coupling_size_MHz": 13.1, "highest_NQR_line_MHz": 3.48}, "O2": {"Vzz_1e21_V_per_m2": 21.8, "asymmetry": 0.81, "isotope": "17O", "quadrupole_coupling_size_MHz": 13.5, "highest_NQR_line_MHz": 3.68}, "N1": {"Vzz_1e21_V_per_m2": -0.31, "asymmetry": 0.98, "isotope": "14N", "quadrupole_coupling_size_MHz": 0.154, "highest_NQR_line_MHz": 0.154}, "N2": {"Vzz_1e21_V_per_m2": -6.63, "asymmetry": 0.26, "Vzz_axis": "at 59° to its shortest bond (to C)", "isotope": "14N", "quadrupole_coupling_size_MHz": 3.28, "highest_NQR_line_MHz": 2.67}, "N3": {"Vzz_1e21_V_per_m2": -10.3, "asymmetry": 0.11, "Vzz_axis": "at 46° to its shortest bond (to C)", "isotope": "14N", "quadrupole_coupling_size_MHz": 5.08, "highest_NQR_line_MHz": 3.95}, "H1": {"Vzz_1e21_V_per_m2": 2.86, "asymmetry": 0.04, "isotope": "2H", "quadrupole_coupling_size_MHz": 0.198, "highest_NQR_line_MHz": 0.15}, "H2": {"Vzz_1e21_V_per_m2": 2.81, "asymmetry": 0.03, "isotope": "2H", "quadrupole_coupling_size_MHz": 0.194, "highest_NQR_line_MHz": 0.147}, "H3": {"Vzz_1e21_V_per_m2": 2.75, "asymmetry": 0.05, "isotope": "2H", "quadrupole_coupling_size_MHz": 0.19, "highest_NQR_line_MHz": 0.145}, "H4": {"Vzz_1e21_V_per_m2": 2.66, "asymmetry": 0.03, "isotope": "2H", "quadrupole_coupling_size_MHz": 0.184, "highest_NQR_line_MHz": 0.139}, "H5": {"Vzz_1e21_V_per_m2": 2.82, "asymmetry": 0.07, "isotope": "2H", "quadrupole_coupling_size_MHz": 0.195, "highest_NQR_line_MHz": 0.149}, "H6": {"Vzz_1e21_V_per_m2": 2.82, "asymmetry": 0.05, "isotope": "2H", "quadrupole_coupling_size_MHz": 0.195, "highest_NQR_line_MHz": 0.149}, "H7": {"Vzz_1e21_V_per_m2": 2.81, "asymmetry": 0.01, "isotope": "2H", "quadrupole_coupling_size_MHz": 0.194, "highest_NQR_line_MHz": 0.146}}}, "structure": {"cell": {"a": 6.353, "b": 7.897, "c": 14.896, "beta": 103.48}, "sites": [["Ag", "2e", 0, 0.1823, 0.25], ["C", "4g", 0.078, 0.2303, 0.5859], ["C", "4g", 0.0982, 0.3022, 0.9762], ["C", "4g", 0.1041, 0.2878, 0.0703], ["C", "4g", 0.2207, 0.1444, 0.458], ["C", "4g", 0.2394, 0.1516, 0.5523], ["C", "4g", 0.2692, 0.4055, 0.8466], ["C", "4g", 0.2732, 0.393, 0.9469], ["O", "2f", 0.5, 0.231, 0.25], ["O", "4g", 0.3482, 0.008, 0.7716], ["N", "2f", 0.5, 0.0734, 0.25], ["N", "4g", 0.05, 0.2108, 0.3975], ["N", "4g", 0.4194, 0.4574, 0.0137], ["H", "4g", 0.0918, 0.2351, 0.6597], ["H", "4g", 0.1157, 0.4612, 0.8098], ["H", "4g", 0.2395, 0.3393, 0.1209], ["H", "4g", 0.2814, 0.2794, 0.8177], ["H", "4g", 0.3422, 0.0856, 0.4279], ["H", "4g", 0.3799, 0.0989, 0.5996], ["H", "4g", 0.4006, 0.4847, 0.8356]], "relaxed_in": "r²SCAN+rVV10", "starting_structure": "a measured one from the Crystallography Open Database"}, "ground_state": {"method": "r²SCAN+rVV10", "program": "dft", "energy_above_hull_meV_per_atom": 362, "magnetic_order": "none"}, "notes_on_the_results": {"notes": ["By Löwdin's projections, N1's p orbital along the axis of Vzz holds 1.17 electrons, and the two across it 0.98 each on average; N2's p orbital along the axis of Vzz holds 1.56 electrons, and the two across it 1.19 each on average; N3's p orbital along the axis of Vzz holds 1.56 electrons, and the two across it 1.10 each on average. These counts move charge from anions to cations, so they compare only between sites with like neighbours, and to about 0.03 electron. In our tests such counts followed large changes of a gradient, but not always those of about 10%.", "Where the asymmetry is near 1, Vzz's sign and axis say little.", "The remaining notes are on the crystal's structure and ground state.", "Its volume ends 6% smaller and its cell's b ends 6% shorter than in the measured structure from which it began. The calculation leaves out thermal and zero-point expansion."]}, "run_times": {"this_property": ["r²SCAN+rVV10 single point with electric field gradients (74 atoms, 60 k-points): 31 s on 16 vCPUs (AMD EPYC).", "r²SCAN+rVV10 single point (74 atoms, 60 k-points): 49 s on 16 vCPUs (AMD EPYC).", "Together these used 21 vCPU-minutes."]}}